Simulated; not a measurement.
{"formula": "K2TlNiF6", "space_group": "R-3", "property": "orbital make-up of the electronic states", "method": {"name": "r²SCAN+U (U = 2.4 eV on Ni), with Löwdin's projections of the states", "program": "our DFT code", "known_error": "In our tests on eleven compounds of Cr to Ni, VASP's U, which acts on other orbitals than our DFT code's, gave the d states 1 to 9 points more of the valence edge, in one made the lowest empty state another band's, and moved the d states' centre up by up to 0.4 eV and the anion's p down by up to 0.6 in the five where those were compared, while another choice of orbitals often changes a share by 10 to 60% of itself."}, "notes": ["Our DFT code projects the states on free atoms' orbitals, made orthogonal by Löwdin's method, and our own script averages over energy, so counts and shares are approximate.", "A shell's centre is the mean energy of the middle 80% of its filled states, over all its element's atoms, and its marks are the means around their 10% and 90% points. Its count includes its share of the bonds, so a formally empty shell has one too.", "What a shell has below the lowest energy that is counted, as in the 2s bands of N, O and F, is left out, so its count can be short.", "Energies are from the valence-band top, and states are counted down to −12 eV, or −17 for K 3p and Tl 6s. A shell may have gaps between its marks, so its centre is a mean and needn't be a level. Weight in a distant band can pull a mark far out, and the centre too.", "The U lowers the filled states of the shell that it acts on and raises the empty ones, so these figures depend on its size.", "The shares of the highest filled and the lowest empty state are means over any states that are degenerate with them. Those within 0.3 eV can differ, since a flatter band nearby can outweigh that state.", "The rest of the states lies in shells that aren't named, such as most elements' outer s, or in no orbital, as between the atoms. Most metals' empty p shells aren't projected on, so their neighbours' counts and shares take in part of that weight.", "These states are calculated without spin–orbit coupling, which would split Tl 6p.", "The remaining notes are on the crystal's structure and ground state.", "In our tests on five chlorides and bromides, the gap in r²SCAN with a U was up to 1.5 eV too narrow. We have tested no fluoride, whose gap may be several eV too narrow.", "r²SCAN+U can choose the wrong magnetic order, or give one to a crystal that really has none."], "caution": "The crystal's structure or ground state is in some doubt; see the notes after the results.", "values": {"filled_shells": {"K 3p": {"electrons_per_atom": 6.0, "centre_eV": -12.15, "lower_mark_eV": -12.3, "upper_mark_eV": -12.0}, "Tl 6s": {"electrons_per_atom": 1.2, "centre_eV": -3.79, "lower_mark_eV": -7.7, "upper_mark_eV": -0.3}, "Tl 6p": {"electrons_per_atom": 0.5, "centre_eV": -4.45, "lower_mark_eV": -6.1, "upper_mark_eV": -2.3}, "Ni 3d": {"electrons_per_atom": 8.1, "centre_eV": -2.72, "lower_mark_eV": -5.4, "upper_mark_eV": -1.4}, "F 2p": {"electrons_per_atom": 5.7, "centre_eV": -3.75, "lower_mark_eV": -5.5, "upper_mark_eV": -2.2}}, "shares_within_0.3_eV_of_the_valence_band_top_percent": {"F 2p": 47, "Tl 6s": 41, "Ni 3d": 8, "the rest": 4}, "shares_within_0.3_eV_of_the_conduction_band_bottom_percent": {"Tl 6s": 49, "F 2p": 29, "Ni 3d": 2, "the rest": 20}, "shares_of_the_highest_filled_state_percent": {"F 2p": 48, "Tl 6s": 40, "Ni 3d": 10, "the rest": 2}, "shares_of_the_lowest_empty_state_percent": {"Tl 6s": 46, "F 2p": 27, "Tl 6p": 1, "the rest": 26}}, "structure": {"cell": {"a": 6.093, "c": 29.726}, "sites": [["K", "6c", 0, 0, 0.1189], ["K", "6c", 0, 0, 0.361], ["Tl", "3a", 0, 0, 0], ["Tl", "3b", 0, 0, 0.5], ["Ni", "6c", 0, 0, 0.2432], ["F", "18f", 0.0207, 0.4448, 0.8693], ["F", "18f", 0.0421, 0.4339, 0.3869]], "relaxed_in": "r²SCAN+U (U = 2.4 eV on Ni)", "starting_structure": "a calculated one from the Open Quantum Materials Database"}, "ground_state": {"method": "r²SCAN+U", "program": "our DFT code", "energy_above_hull_meV_per_atom": 83, "magnetic_order": "antiferromagnetic"}, "notes_on_the_results": {"notes": ["The highest energy at which K 3p holds most of the states is −12.02 eV, and the next band begins 0.55 eV above that.", "The remaining notes are on the crystal's structure and ground state.", "The crystal's relaxation began in space group I4/m with 10 atoms in the primitive cell, and didn't keep that symmetry.", "Against the structure on which the magnetic orders were first compared, the lowest one's relaxation shifts atoms by up to 0.59 Å."]}, "run_times": {"this_property": ["Our DFT code, r²SCAN+U single point with density of states (40 atoms, 75 k-points, 363-point k-mesh for the density of states, spin-polarised): 15 min on 16 vCPUs (Intel Xeon)."]}}